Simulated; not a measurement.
{"formula": "Y2RhIr", "space_group": "Fm-3m", "property": "Mössbauer parameters", "of": {"nucleus": "193Ir"}, "method": {"name": "r²SCAN", "program": "dft", "known_error": "In our tests its isomer shifts missed 7 measured ones by 0.12 mm/s on average, of a range of 2.5, but none was in an alloy."}, "notes": ["The parameters are for atoms at rest. They are calculated with harder PAW data than usual. Velocities are for the γ ray of 73 keV.", "The isomer shift is against Ir metal, from the density at the nucleus by a straight line that is fitted to the measured shifts of 7 sites. So few sites make the known error itself unsure, and five of them are complex ions, which we calculated in salts of our own choice.", "The values leave out spin–orbit coupling."], "values": {"sites": {"Ir": {"isomer_shift_mm_per_s": 1.78, "quadrupole_splitting_mm_per_s": 0}}}, "structure": {"cell": {"a": 6.829}, "sites": [["Y", "8c", 0.25, 0.25, 0.25], ["Rh", "4a", 0, 0, 0], ["Ir", "4b", 0.5, 0.5, 0.5]], "relaxed_in": "r²SCAN", "starting_structure": "a calculated one from the Materials Project"}, "ground_state": {"method": "r²SCAN", "program": "dft", "energy_above_hull_meV_per_atom": 0, "magnetic_order": "none"}, "notes_on_the_results": {"notes": ["By Löwdin's projections, Ir's d orbitals hold 8.14 electrons. These counts move charge from anions to cations, so they compare only between sites with like neighbours, and to about 0.03 electron."]}, "run_times": {"this_property": ["r²SCAN single point with electric field gradients, 2 runs (4 atoms, 800 eV cutoff): 28 s (17×17×17 k-mesh) and 41 s (23×23×23 k-mesh) on 4 vCPUs (AMD EPYC).", "r²SCAN single point (4 atoms, 14×14×14 k-mesh): 9 s on 4 vCPUs (AMD EPYC).", "Together these used 5.2 vCPU-minutes."]}}